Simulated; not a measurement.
{"formula": "KLa5Te8", "space_group": "I-4", "property": "orbital make-up of the electronic states", "method": {"name": "r²SCAN+rVV10, with Löwdin's projections of the states", "program": "our DFT code", "known_error": "In our tests on 61 crystals, our DFT code and VASP agreed within 0.05 eV on a centre and 1 point on a share nine times in ten, but another choice of orbitals often changes a share by 10 to 60% of itself, and typically moves a centre by 0.1 eV, or by 0.3 for an early metal's d and 0.7 for a metal's p."}, "notes": ["Our DFT code projects the states on free atoms' orbitals, made orthogonal by Löwdin's method, and our own script averages over energy, so counts and shares are approximate.", "A shell's centre is the mean energy of the middle 80% of its filled states, over all its element's atoms, and its marks are the means around their 10% and 90% points. Its count includes its share of the bonds, so a formally empty shell has one too.", "Energies are from the valence-band top, and states are counted down to −12 eV, or −17 for K 3p, La 5d, Te 5s and Te 5p. A shell may have gaps between its marks, so its centre is a mean and needn't be a level. Weight in a distant band can pull a mark far out, and the centre too.", "The shares of the highest filled and the lowest empty state are means over any states that are degenerate with them. Those within 0.3 eV can differ, since a flatter band nearby can outweigh that state.", "The rest of the states lies in shells that aren't named, such as most elements' outer s, or in no orbital, as between the atoms. Most metals' empty p shells aren't projected on, so their neighbours' counts and shares take in part of that weight.", "The d shell of La is wide enough to take in part of the neighbours' states, so its weight in the filled states can be too high.", "The f shell of La is empty in the free atom, so its count is mixed in from other states, and its weight in the filled states depends much on the projection.", "r²SCAN puts the empty f levels of La too low, so their share of the lowest empty states can be too high.", "These states are calculated without spin–orbit coupling, which would split Te 5p.", "The remaining notes are on the crystal's structure and ground state.", "The gap in r²SCAN+rVV10 is typically 20 to 30% too narrow, by our tests.", "With spin–orbit coupling a gap in r²SCAN+rVV10 is usually too narrow, so it needn't be nearer the real one than the gap without."], "structure": {"cell": {"a": 9.745, "c": 9.7}, "sites": [["K", "2a", 0, 0, 0], ["La", "2c", 0, 0.5, 0.25], ["La", "8g", 0.1292, 0.2531, 0.6286], ["Te", "8g", 0.0751, 0.1787, 0.3089], ["Te", "8g", 0.0786, 0.3322, 0.9511]], "relaxed_in": "r²SCAN+rVV10", "starting_structure": "a calculated one from the Alexandria database"}, "values": {"filled_shells": {"K 3p": {"electrons_per_atom": 6.0, "centre_eV": -13.44, "lower_mark_eV": -13.5, "upper_mark_eV": -13.4}, "La 5d": {"electrons_per_atom": 1.9, "centre_eV": null, "lower_mark_eV": null, "upper_mark_eV": -0.6}, "La 4f": {"electrons_per_atom": 0.2, "centre_eV": -1.1, "lower_mark_eV": -3.6, "upper_mark_eV": -0.2}, "Te 5s": {"electrons_per_atom": 1.7, "centre_eV": -10.22, "lower_mark_eV": -10.7, "upper_mark_eV": -9.4}, "Te 5p": {"electrons_per_atom": 4.6, "centre_eV": -1.87, "lower_mark_eV": -3.3, "upper_mark_eV": -0.4}}, "shares_within_0.3_eV_of_the_valence_band_top_percent": {"Te 5p": 81, "La 5d": 10, "La 4f": 6, "the rest": 3}, "shares_within_0.3_eV_of_the_conduction_band_bottom_percent": {"La 5d": 65, "La 4f": 21, "Te 5p": 7, "Te 5s": 1, "the rest": 6}, "shares_of_the_highest_filled_state_percent": {"Te 5p": 85, "La 5d": 6, "La 4f": 6, "the rest": 3}, "shares_of_the_lowest_empty_state_percent": {"La 5d": 69, "La 4f": 15, "Te 5p": 8, "the rest": 7}}, "ground_state": {"method": "r²SCAN+rVV10", "program": "our DFT code", "energy_above_hull_meV_per_atom": 0, "magnetic_order": "none"}, "notes_on_the_results": {"notes": ["Part of La 5d lies far down, among the s bands, which pull its lower mark down to −8.7 eV, and can pull its centre too, which comes out at −2.46 eV, so neither is given as a value.", "The highest energy at which K 3p holds most of the states is −13.42 eV, and the next band begins 2.10 eV above that."]}, "run_times": {"this_property": ["Our DFT code, r²SCAN+rVV10 single point with density of states (14 atoms, 4×4×4 k-mesh, 8×8×8 k-mesh for the density of states): 2.4 min on 16 vCPUs (Intel Xeon)."]}}